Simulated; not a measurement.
{"formula": "LiInTe2", "space_group": "I-42d", "property": "the gap in a hybrid whose share of exact exchange follows the crystal's screening", "method": {"name": "a dielectric-dependent hybrid, starting from the crystal as relaxed in r²SCAN+rVV10", "program": "dft", "run_in": "DD-r²SCANH with spin–orbit coupling", "in_general": "DD-r²SCANH is r²SCAN with a share 1/ε∞ of exact exchange at every range. Elements beyond Ni bring spin–orbit coupling, except beside some lanthanides. Zero-point motion, narrowing wide gaps by up to 1 eV, is omitted. Allowing for both, over 39 solids (Riemelmoser et al., 2026, Nat. Commun. 17, 8323) its mean error was 0.1 eV for gaps under 4.5 eV and 0.4 above. HSE06 rivals it only below 2 eV. The DFT code gives the permittivity and the levels, and our own scripts find the band edges among them.", "caveats": ["This hybrid has no fitted number, but its authors chose r²SCAN as its base by agreement with measured band gaps, and this crystal may have been among those compared."]}, "values": {"band_gap_by_DD-r²SCANH_in_eV": 2.45, "excess_of_the_least_direct_gap_over_the_band_gap_by_DD-r²SCANH_in_eV": 0, "electronic_permittivity_by_r²SCAN": 6.43}, "structure": {"cell": {"a": 6.441, "c": 12.598}, "sites": [["Li", "4a", 0, 0, 0], ["In", "4b", 0, 0, 0.5], ["Te", "8d", 0.2422, 0.25, 0.125]], "relaxed_in": "r²SCAN+rVV10", "starting_structure": "a calculated one from the Materials Project"}, "notes_on_the_results": {"notes": ["The DFT code calculated the crystal as relaxed in r²SCAN+rVV10, with no atom moved, in the dielectric-dependent hybrid DD-r²SCANH, which here is r²SCAN with 15.5% exact exchange at every range.", "That share is the inverse of the electronic permittivity, which by perturbation theory in r²SCAN is 6.43, the mean of the principal values 6.30, 6.30 and 6.71.", "Band gap in DD-r²SCANH, with spin–orbit coupling: 2.45 eV, direct, at Γ. Without the coupling the band gap is 2.73 eV."]}, "run_times": {"this_calculation": ["r²SCAN DFPT permittivity and Born charges with their ground state (8 atoms, 75 k-points, further k-points of its own for the field's response): 1.9 min on 4 vCPUs (AMD EPYC 7R13).", "r²SCAN-based global hybrid single point with band energies (8 atoms, 32 k-points, bands at 2 k-points): 73 s on 16 vCPUs (AMD EPYC).", "r²SCAN+SOC single point with band energies (8 atoms, 3×3×3 k-mesh, with a search for the band edges over many further k-points): 14 s on 16 vCPUs (AMD EPYC).", "r²SCAN-based global hybrid+SOC single point (8 atoms, 32 k-points): 4.0 min on 16 vCPUs (Intel Xeon).", "Together these used 94 vCPU-minutes."]}}